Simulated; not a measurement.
{"formula": "PdGaAl", "space_group": "F-43m", "property": "optical response and colour of a metal", "method": {"name": "r²SCAN", "program": "dft", "known_error": "In our tests on 21 metals, its reflectance near 633 nm missed the measured one by 4 percentage points in the median, but by 19 to 28 in copper, TiN and AuAl₂, and in an earlier test by 38 in VN."}, "notes": ["The spectrum is that of independent particles, without local fields or spin–orbit coupling. The free electrons' damping isn't calculated, but taken as 0.1 eV. The transitions between bands are smeared by 0.1 eV, and their lifetimes, which would smooth peaks and dips, are left out.", "A reflectance is a flat surface's at normal incidence, and the colour is that of its mirror reflection in daylight. They and ε are means over polarisations. The film is free-standing and has that mean ε, and the sunlight is AM1.5G. The sphere is far smaller than the wavelength, and a value for a range is a mean over photon energy. The dip is the lowest clear local minimum from 390 to 750 nm, and its place is only rough.", "The lowest plasmon is taken as the first energy at which ε₁ rises through zero with an ε₂ under 2, or under 5 if that zero is sharp. The strongest peak of energy loss can lie far higher. Over 8 eV ε₁ often grazes zero, so the plasmon can be many eV wide, and another zero could have counted. Its energy hasn't been tested against measurement."], "values": {"unscreened_plasma_energy_of_free_electrons_eV": 8.71, "lowest_plasmon_eV": 16.05, "interband_onset_eV": null, "reflectance_percent": {"450 nm": 33, "550 nm": 78, "633 nm": 90, "650 nm": 91}, "permittivity_at_633_nm": {"ε1": -15, "ε2": 3.3}, "dip_in_reflectance": {"wavelength_nm": 430, "reflectance_percent": 29}, "interband_ε2": {"0.5 eV": 23, "0.75 eV": 21, "1 eV": 17, "1.25 eV": 7.8, "1.5 eV": 4.4, "2 eV": 2.3, "3 eV": 7.0, "5 eV": 4.4}, "plasmonic_quality_−ε1/ε2_at_633_nm": 4.4, "colour_CIELAB": {"L*": 90, "a*": -3, "b*": 38, "C*": 38}, "sunlight_absorbed_by_an_opaque_piece_percent": 19, "daylight_through_a_10_nm_film_percent": 57, "absorption_of_a_small_sphere_in_water_um2_per_um3": {"400 to 700 nm": 32, "700 to 1350 nm": 1.0}, "mean_interband_ε2_from_800_to_2500_nm": 14}, "structure": {"cell": {"a": 5.902}, "sites": [["Pd", "4a", 0, 0, 0], ["Ga", "4c", 0.25, 0.25, 0.25], ["Al", "4d", 0.75, 0.75, 0.75]], "relaxed_in": "r²SCAN", "starting_structure": "a calculated one from the Alexandria database"}, "ground_state": {"method": "r²SCAN", "program": "dft", "energy_above_hull_meV_per_atom": 75, "magnetic_order": "none"}, "notes_on_the_results": {"notes": ["The mean ε₁ first rises through zero at 2.80 eV, but with an ε₂ of 5.0 that is too damped to count as a plasmon. With such a loss a zero counts only if its width is under a fifth of its energy, and this one's width is 0.70 eV. The lowest zero that is sharp, or has little loss, is the plasmon at 16.05 eV.", "Up to 8 eV, the mean ε₂ of the transitions between bands has a local peak of 15 at 3.6 eV. It is already over 1 at 0.3 eV, the lowest energy that is looked at, so no onset is given. A clear window, in which it stays under 1 just above the plasmon, is looked for only where the plasmon lies under 5 eV.", "Between 0.5 and 5 eV, a small sphere of it in water absorbs with its most prominent peak at 2.54 eV, where its cross-section for each volume is 69 μm² per μm³ and ε is −3.6 + 3.9i. By 5 eV that cross-section has risen further, to 113. The sphere's plasmon needs ε₁ near −3.5 and a small ε₂."]}, "run_times": {"this_property": ["r²SCAN single point with independent-particle optics (3 atoms, 11×11×11 k-mesh, 39 bands, k·p interpolation between the k-points): 19 s on 4 vCPUs (AMD EPYC)."]}}